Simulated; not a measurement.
{"formula": "GdSn2", "space_group": "Cmcm", "property": "magnetic moments under pressure", "method": {"name": "r²SCAN, from cells of slightly less and more volume with the shape and atoms relaxed, at 0 K", "program": "dft", "known_error": "In our tests of r²SCAN on three strongly magnetic metals, the net moment's fall with pressure was within 12% of the measured one in two of them, but three times too small in YFe₂, and in 29 crystals whose d ln m/d ln V was 1 or more, another meta-GGA found no magnetic order in half, and typically differed by a factor of two in the rest."}, "notes": ["The values leave out spin–orbit coupling.", "The remaining notes are on the crystal's structure and ground state.", "r²SCAN can choose the wrong magnetic order in a metal."], "caution": "The crystal's structure or ground state is in some doubt; see the notes after the results.", "structure": {"cell": {"a": 4.433, "b": 16.679, "c": 4.35}, "sites": [["Gd", "4c", 0, 0.1006, 0.25], ["Sn", "4c", 0, 0.4397, 0.25], ["Sn", "4c", 0, 0.7488, 0.25]], "relaxed_in": "r²SCAN", "starting_structure": "a calculated one from the Materials Project"}, "values": {"log_moment_slope_with_log_volume": 0.03, "hydrostatic_bulk_modulus_GPa": 58.4}, "ground_state": {"method": "r²SCAN", "program": "dft", "energy_above_hull_meV_per_atom": 0, "magnetic_order": "antiferromagnetic"}, "notes_on_the_results": {"notes": ["With 2% less and more volume (steps of 0.02 in ln V), and the shape and atoms relaxed, in the same magnetic order, the pressure changes by +1.22 and −1.11 GPa, which is a bulk modulus of 58.4 GPa. Each 1% of volume changes a by 0.21%, b by 0.55% and c by 0.24%.", "The integral of the spin density's size, which is 2.50 μB per atom, changes by −0.05% when squeezed and by +0.06% when stretched, so d ln m/d ln V is 0.03.", "The remaining notes are on the crystal's structure and ground state.", "Learned potentials relaxed some other structures of this formula and put them higher, and DFT didn't calculate them, so one may still be lower."]}, "run_times": {"this_property": ["r²SCAN relaxation in a fixed cell, 11 runs (12 atoms, 280 k-points, spin-polarised): from 33 s (1 step) to 1.9 min (4 steps) on 16 vCPUs (AMD EPYC), summing to 14 min."]}}